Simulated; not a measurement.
{"formula": "Sr3SiCl2", "space_group": "Immm", "property": "relaxed structure and formation energy", "method": {"name": "r²SCAN+rVV10", "program": "dft"}, "notes": ["A learned potential took the relaxation's first steps, and DFT finished it. No distortion of lower symmetry was looked for, except any that an order of spins or orbitals brings, so the crystal may be unstable against one.", "The hull is built from a list of measured and predicted phases of these elements, in the same method. Most of those were relaxed by a learned potential and then loosely by DFT, which in a few left the potential's cell as it was.", "A label such as Sr1 counts that element's sites, in the structure's order.", "Our list of phases has no other structure of this formula, so none was compared."], "caution": "Some of these results are doubtful; see the notes after them.", "structure": {"cell": {"a": 4.531, "b": 6.138, "c": 13.209}, "sites": [["Sr", "2a", 0, 0, 0], ["Sr", "4i", 0, 0, 0.3466], ["Si", "2d", 0.5, 0, 0.5], ["Cl", "4j", 0.5, 0, 0.1732]], "relaxed_in": "r²SCAN+rVV10", "before_relaxation": {"source": "a calculated one, made by putting other elements into a structure from the Materials Project or the Crystallography Open Database and relaxing it with the learned potential PET-OMat", "space_group": "Immm", "cell": {"a": 4.606, "b": 6.165, "c": 13.556}, "sites": [["Sr", "2a", 0, 0, 0], ["Sr", "4i", 0, 0, 0.3512], ["Si", "2d", 0.5, 0, 0.5], ["Cl", "4j", 0.5, 0, 0.1736]]}}, "values": {"formation_energy_eV_per_atom": -1.674, "energy_above_hull_meV_per_atom": 32, "cohesive_energy_eV_per_atom": 3.89, "band_gap_eV": 0.06, "gap_is_direct": false, "least_direct_gap_eV": 0.2, "density_g_per_cm3": 3.27, "volume_Å3_per_atom": 30.61, "magnetic_order": "none", "dimensions_of_bonding": 3, "is_polar": false, "nearest_neighbours_Å": {"Sr–Si": 3.04, "Sr–Cl": 3.08}, "neighbours": {"Sr1": "2 Si at 3.07 Å and 4 Cl at 3.22 Å", "Sr2": "2 Si at 3.04 Å and 4 Cl (2 at 3.08 and 2 at 3.22 Å)", "Si": "6 Sr (4 at 3.04 and 2 at 3.07 Å) [octahedron, angles 84 to 96°]", "Cl": "6 Sr (2 at 3.08 and 4 at 3.22 Å) [ClSr₆ octahedron, angles 87 to 93°]"}, "lowest_mixture_of_other_formulas": [{"formula": "Sr2Si", "space_group": "Pnma", "share_of_atoms": 0.5, "formation_energy_eV_per_atom": -0.48, "structure_is_from": "the Materials Project"}, {"formula": "SrCl2", "space_group": "Pnma", "share_of_atoms": 0.5, "formation_energy_eV_per_atom": -2.932, "structure_is_by_analogy": true}], "energy_above_that_mixture_meV_per_atom": 32}, "notes_on_the_results": {"notes": ["With a gap as narrow as this crystal's, r²SCAN+rVV10 can put the wrong valley lowest, as it does in Ge.", "Through its 4 Cl, Sr1 shares edges with 4 Sr, and corners with 12 Sr (Sr–Cl–Sr 87 to 180°). Through its 4 Cl, Sr2 shares edges with 5 Sr, and corners with 10 Sr (Sr–Cl–Sr 87 to 180°). That count leaves out Si.", "The formation energy is relative to fcc Sr (ferromagnetic in r²SCAN+rVV10, unlike the real metal; the moments lower that metal by about 8 meV per Sr atom), diamond Si and Cl₂ molecules.", "The SrCl₂ in the mixture lies 9 meV per atom below a measured form, which is in space group Fm-3m (COD 1541509).", "No moments survive from a start with parallel spins.", "The band gap is indirect, from Γ to the zone-boundary point k = (0, 0, 1). The least direct gap lies at the zone-boundary point k = (0, 0, 1). Here k is in the reciprocal axes of the conventional cell.", "In r²SCAN+rVV10, a gap as narrow as this crystal's is often half the real one, or less."], "on_the_method": {"known_error": "On compounds with a large volume per atom in our tests, it missed measured formation enthalpies by 0.06 eV per atom and volumes by 1.7% on average. Its competing phases and elements may have used any of our builds. Put on one zero, their energies agreed within 0.13 meV per atom in nine of ten, but about one magnetic run in fifty ended in another state."}}, "run_times": {"relaxation_and_ground_state": ["r²SCAN+rVV10 single point, 4 runs (6 atoms): from 12 s (48 k-points, spin-polarised) to 19 s (200 k-points, spin-polarised, light settings) on 4 vCPUs (Intel Xeon), summing to 63 s.", "r²SCAN+rVV10 relaxation (6 atoms, 120 k-points, 5 steps): 14 s on 4 vCPUs (Intel Xeon).", "r²SCAN+rVV10 relaxation (6 atoms, 192 k-points, 2 steps): 8 s on 16 vCPUs (Intel Xeon).", "r²SCAN+rVV10 single point with band energies (6 atoms, 243 k-points, bands at 220 k-points): 13 s on 16 vCPUs (Intel Xeon).", "r²SCAN+rVV10 single point with band energies, 2 runs (6 atoms, 243 k-points): 12 s (bands at 17 k-points) and 14 s (bands at 11 k-points) on 4 vCPUs (Intel Xeon).", "Together these used 12 vCPU-minutes."]}}